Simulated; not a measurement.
{"formula": "In7Se10", "space_group": "R32", "property": "surface energy and band edges", "of": {"face": "(1 1 -2 0)", "terminations": ["2 Se, with 2 In at 0.46 Å beneath it as cut", "Se, with 2 Se at 0.69 Å beneath it as cut"]}, "method": {"name": "r²SCAN+rVV10 on a slab, with HSE06 for the band edges that are marked so", "program": "dft", "known_error": "In our tests on ten faces, ionisation energies were on average 0.4 eV off in HSE06 and 0.8 in r²SCAN, and up to 1.1 and 1.7 too low (MgO), and seven faces' affinities 0.3 and 0.4 eV off on average, and up to 0.9 and 1.2; the surface energy is untested."}, "notes": ["The band edges are the crystal's own, and leave out the face's states in the gap, which either side may hold.", "The cut breaks 2.8 In–Se (2.63 to 2.64 Å) bonds per nm², for the two new faces together.", "The slab's two sides differ, so its energy and stress are their means, and any pair of numbers is in the order of the terminations.", "The slab is bare and stoichiometric. A learned potential (PET-OMat) chose its cut and starting positions, from which r²SCAN+rVV10 relaxed it, with its middle held. A reconstruction may have been missed.", "The remaining notes are on the crystal's structure and ground state.", "The gap in r²SCAN+rVV10 is typically 20 to 30% too narrow, by our tests."], "caution": "Some of these results are doubtful; see the notes after them.", "structure": {"cell": {"a": 13.913, "c": 17.938}, "sites": [["In", "6c", 0, 0, 0.0766], ["In", "18f", -0.0008, 0.5753, 0.7485], ["In", "18f", 0.0881, 0.8915, 0.2708], ["Se", "6c", 0, 0, 0.3336], ["Se", "9d", 0.3984, 0, 0], ["Se", "9e", 0.8357, 0, 0.5], ["Se", "18f", 0.031, 0.5689, 0.3966], ["Se", "18f", 0.0448, 0.1936, 0.132]], "relaxed_in": "r²SCAN+rVV10", "starting_structure": "a guess, made by putting other elements into another crystal's structure, and relaxing or resizing it with learned potentials", "slab": {"atoms": 102, "thickness_A": 20.9, "surface_cell": {"a": 10.01, "b": 14.41, "gamma": 87.2}}}, "values": {"mean_surface_energy_J_per_m2": 0.34, "ionisation_energy_eV": [6.31, 5.97], "electron_affinity_eV": [4.83, 4.49], "ionisation_energy_hse06_eV": [6.64, 6.28], "electron_affinity_hse06_eV": [4.67, 4.31], "filled_surface_states_above_valence_top_eV": 0.23, "mean_tensile_surface_stress_averaged_over_directions_N_per_m": -0.1, "outer_atoms_move_out_from_slab_middle_A": [{"Se": 0.18}, {"Se": -0.01}]}, "ground_state": {"method": "r²SCAN+rVV10", "program": "dft", "energy_above_hull_meV_per_atom": 10, "magnetic_order": "none"}, "notes_on_the_results": {"notes": ["Relaxing moves In atoms by up to 1.1 Å, so the values are of a face that has rearranged, and may no longer end as it was cut.", "Another cut of this face, which the learned potential puts about as low or lower, wasn't calculated to the end or failed a check."]}, "run_times": {"this_property": ["The learned potential PET-OMat, first guess at the structure, which DFT may not use (34 atoms): 11 s on 4 vCPUs (Intel Xeon).", "The learned potential PET-OMat, screening and relaxations of candidate slabs, 4 runs: from 89 s (at most 128 atoms, 1 face) to 5.4 min (at most 128 atoms, 10 faces) on 16 vCPUs (AMD EPYC), summing to 14 min.", "r²SCAN+rVV10 single point, 18 runs: from 18 s (34 atoms, 24 k-points) to 19 min (102 atoms, 36 k-points, cell with vacuum) on 16 vCPUs, summing to 83 min.", "r²SCAN+rVV10 single point, 2 runs (34 atoms): 59 s (12 k-points) and 85 s (16 k-points) on 4 vCPUs (Intel Xeon).", "r²SCAN+rVV10 relaxation in a fixed cell, 6 runs (cell with vacuum): from 46 s (68 atoms, 4 k-points, 6 steps) to 9.6 min (170 atoms, 2 k-points, 8 steps) on 16 vCPUs, summing to 24 min.", "r²SCAN+rVV10 single point with band energies, 3 runs: from 19 s (34 atoms, 3×3×3 k-mesh, bands at 1 k-point) to 10 min (102 atoms, 4 k-points, bands at 14 k-points, cell with vacuum) on 16 vCPUs, summing to 14 min.", "r²SCAN+rVV10 single point with band energies (170 atoms, 4 k-points, bands at 12 k-points, cell with vacuum): 7.6 min on 32 vCPUs (AMD EPYC).", "r²SCAN+rVV10 single point with band energies (34 atoms, 2×2×2 k-mesh, bands at 1 k-point): 37 s on 4 vCPUs (Intel Xeon).", "HSE06 single point (34 atoms, 2×2×2 k-mesh): 32 s on 32 vCPUs (AMD EPYC).", "HSE06 single point (68 atoms, 2 k-points, cell with vacuum): 3.2 min on 16 vCPUs (Intel Xeon).", "Together these used 41 vCPU-hours.", "These runs were for 5 cuts of its faces together."]}}